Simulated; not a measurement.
{"formula": "CuFeF5", "space_group": "P-1", "property": "lattice thermal conductivity", "of": {"temperature_K": 300}, "method": {"name": "harmonic phonons by finite displacements in r²SCAN+U", "program": "Our DFT code for the forces and phonopy 4.13 for the interpolation, with our own scripts for the force constants and sums", "known_error": "In our tests of r²SCAN, 11 of 136 crystals with a measured structure had an imaginary mode, and in 7 crystals whose lowest mode was at 20i to 73i cm⁻¹, VASP's lay within 9 cm⁻¹ of it."}, "notes": ["Wavevectors q are in the reciprocal axes of the conventional cell.", "The remaining notes are on the crystal's structure and ground state.", "r²SCAN+U can choose the wrong magnetic order, or give one to a crystal that really has none."], "caution": "Some of these results are doubtful; see the notes after them.", "structure": {"cell": {"a": 3.839, "b": 4.942, "c": 5.218, "alpha": 93.31, "beta": 104.42, "gamma": 108.11}, "sites": [["Cu", "1a", 0, 0, 0], ["Fe", "1g", 0, 0.5, 0.5], ["F", "1h", 0.5, 0.5, 0.5], ["F", "2i", 0.0638, 0.8186, 0.3024], ["F", "2i", 0.2162, 0.7635, 0.835]], "relaxed_in": "r²SCAN+U (U = 2.5 eV on Fe)", "starting_structure": "a calculated one, made by putting other elements into a structure from the Materials Project or the Crystallography Open Database and relaxing it with the learned potential PET-OMat"}, "values": {"conductivity_W_per_m_K": null}, "ground_state": {"method": "r²SCAN+U", "program": "our DFT code", "energy_above_hull_meV_per_atom": 25, "magnetic_order": "antiferromagnetic"}, "notes_on_the_results": {"notes": ["No conductivity was calculated, since the Boltzmann equation needs every phonon to be real.", "There are imaginary modes at 2 of the 8 wavevectors that were calculated. The lowest calculated mode is 42i cm⁻¹ at q = (1/2, 0, 1/2). It has 63% of its kinetic energy on F and 37% on Cu. F moves furthest. So the crystal would distort at 0 K, unless zero-point motion prevents it. Heat can make such a structure stable, which harmonic phonons can't show.", "The remaining notes are on the crystal's structure and ground state.", "The crystal has moments on Cu, which has no U, and in our tests on such compounds the gap in r²SCAN+U was typically a third of HSE06's."]}, "run_times": {"this_property": ["Our DFT code, r²SCAN+U single point, 118 runs (spin-polarised): from 12 s (14 atoms, 144 k-points) to 1.8 min (28 atoms, 72 k-points) on 16 vCPUs, summing to 1.7 h.", "Our DFT code, PBEsol+U single point, 4 runs (14 atoms, spin-polarised): from 15 s to 21 s (both of those: 72 k-points) on 4 vCPUs (Intel Xeon), summing to 70 s.", "Our DFT code, PBEsol+U single point (14 atoms, 240 k-points, spin-polarised): 23 s on 16 vCPUs (Intel Xeon).", "Our DFT code, PBEsol+U search for the lowest filling of the orbitals, 2 runs (14 atoms, 18 k-points, spin-polarised, light settings): 9 to 12 s each on 4 vCPUs (Intel Xeon).", "Our DFT code, PBEsol+U relaxation (14 atoms, 72 k-points, spin-polarised, 6 steps): 22 s on 16 vCPUs (Intel Xeon).", "Our DFT code, PBEsol+U single point with band energies, 3 runs (14 atoms, 240 k-points, spin-polarised): from 15 s (bands at 60 k-points) to 25 s (bands at 30 k-points) on 16 vCPUs, summing to 56 s.", "Our DFT code, PBEsol+U DFPT permittivity and Born charges with their ground state (14 atoms, 72 k-points, further k-points of its own for the field's response, spin-polarised): 27 s on 16 vCPUs (Intel Xeon).", "phonopy, phonon spectrum and thermal properties from given force constants (7 atoms): 3 s on 4 vCPUs (AMD EPYC).", "phonopy, phonon density of states from given force constants (7 atoms): 3 s on 4 vCPUs (AMD EPYC).", "Together these used 27 vCPU-hours."]}}